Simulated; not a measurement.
{"formula": "Rb2MnI6", "space_group": "Fm-3m", "property": "electric field gradients and quadrupole couplings", "method": {"name": "r²SCAN+U+rVV10 (U = 1.7 eV on Mn)", "program": "dft", "known_error": "In our tests on 74 crystals, none a known magnet or with a U, 83 quadrupole couplings lay typically 10% from the measured ones, but small ones can be far off, and in four salts with nearly degenerate d orbitals Fe's Mössbauer splittings were mostly 1.6 to 3 times too large."}, "notes": ["The gradients are for atoms at rest. Vzz is the tensor's principal value of largest size. A coupling is the size of eQVzz/h, for the isotope's tabulated quadrupole moment Q (Stone, IAEA, INDC(NDS)-0833, 2021).", "Spin–orbit coupling is left out, which can move the gradients at and beside I. In our tests it moved some heavy elements' by next to nothing, and Bi's in Bi₂Se₃ by over half.", "The gradients are those of the magnetic state, whose order, uneven filling of the orbitals or slight distortion can give a site a gradient or an asymmetry that the structure's symmetry forbids. Where it makes a site's atoms differ, the largest is given. An NQR line leaves out the hyperfine field of that order, which would split it.", "The remaining notes are on the crystal's structure and ground state.", "r²SCAN+U+rVV10 can choose the wrong magnetic order, or give one to a crystal that really has none."], "caution": "The crystal's structure or ground state is in some doubt; see the notes after the results.", "values": {"sites": {"Rb": {"Vzz_1e21_V_per_m2": 0.0}, "Mn": {"Vzz_1e21_V_per_m2": 0.0}, "I": {"Vzz_1e21_V_per_m2": 45.3, "asymmetry": 0.0, "Vzz_axis": "along ⟨100⟩ (towards a neighbouring Mn)", "isotope": "127I", "quadrupole_coupling_size_MHz": 754, "highest_NQR_line_MHz": 226}}}, "structure": {"cell": {"a": 11.181}, "sites": [["Rb", "8c", 0.25, 0.25, 0.25], ["Mn", "4a", 0, 0, 0], ["I", "24e", 0.2468, 0, 0]], "relaxed_in": "r²SCAN+U+rVV10 (U = 1.7 eV on Mn)", "starting_structure": "a calculated one from the Alexandria database"}, "ground_state": {"method": "r²SCAN+U+rVV10", "program": "dft", "energy_above_hull_meV_per_atom": 81, "magnetic_order": "ferromagnetic", "kind_of_order_is_decided_in_this_method": false}, "notes_on_the_results": {"notes": ["Among the atoms of I, Vzz lies along 3 different directions.", "By Löwdin's projections, I's p orbital along the axis of Vzz holds 1.62 electrons, and the two across it 1.90 each on average. These counts move charge from anions to cations, so they compare only between sites with like neighbours, and to about 0.03 electron. In our tests such counts followed large changes of a gradient, but not always those of about 10%.", "The remaining notes are on the crystal's structure and ground state.", "The magnetic order is undecided, since the orders that were compared may have ended in different structures or states.", "The electrons with a U may settle in several states, and this is the lowest that a search found in this cell.", "The crystal comes out as a metal with its U, which suits insulators: a U favours moments, and an order of charges or orbitals that would open a gap can be missed."]}, "run_times": {"this_property": ["r²SCAN+U+rVV10 single point with electric field gradients, 2 runs (9 atoms, spin-polarised): 28 s (8×8×8 k-mesh) and 42 s (11×11×11 k-mesh) on 16 vCPUs (Intel Xeon).", "r²SCAN+U+rVV10 single point (9 atoms, 8×8×8 k-mesh, spin-polarised): 44 s on 16 vCPUs (Intel Xeon).", "Together these used 30 vCPU-minutes."]}}